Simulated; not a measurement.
{"formula": "ScAg2Al", "space_group": "Fm-3m", "property": "Bader charges", "method": {"name": "r²SCAN, with Bader's analysis of the density", "program": "our DFT code", "known_error": "In our tests on over 100 crystals, our DFT code's and VASP's mean charges of an element differed by 0.01 e in the median, and by about 0.3 e at most, in perchlorates, where our DFT code's match a calculation with all the electrons."}, "notes": ["A Bader charge is not an oxidation state: in a salt it's usually smaller, and in an alloy it also counts how the atoms share the space.", "Our own script averages the atoms' charges, and gives any maximum of the density on a bond between two like atoms of a non-metal or metalloid to those atoms.", "Electrons between the atoms, as in an electride, count as an atom's unless the density has a maximum there."], "values": {"mean_charges_e": {"Sc": 1.55, "Ag": -1.1, "Al": 0.65}, "mean_basin_volumes_Å3": {"Sc": 11.1, "Ag": 22.7, "Al": 14.1}}, "structure": {"cell": {"a": 6.559}, "sites": [["Sc", "4a", 0, 0, 0], ["Ag", "8c", 0.25, 0.25, 0.25], ["Al", "4b", 0.5, 0.5, 0.5]], "relaxed_in": "r²SCAN", "starting_structure": "a measured one from the Crystallography Open Database"}, "ground_state": {"method": "r²SCAN", "program": "our DFT code", "energy_above_hull_meV_per_atom": 0, "magnetic_order": "none"}, "run_times": {"this_property": ["Our DFT code, r²SCAN single point with Bader charges (4 atoms, 14×14×14 k-mesh): 6 s on 4 vCPUs (AMD EPYC)."]}}